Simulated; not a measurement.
{"fragment": "Ni(acac)", "formula": "NiC5H7O2", "covered_by": "O*, 6 in the cell, or 6.4 a nm²", "abbreviations": {"acac": "acetylacetonate, C5H7O2"}, "face": "NiAl(110)", "about": "Part of a network of reactions for the thermal atomic layer deposition of NiAl on itself. The slab was cut from the crystal at rev-vdW-DF2's lattice (a = 2.881 Å), and is 6.2 Å thick, with its lowest 50% of atoms held and Al and Ni outermost. In rev-vdW-DF2 it had the lowest surface energy of 8 endings of 5 low-index faces that aren't polar, each in its smallest cell, at chemical potentials midway between those of the film's equilibria with its two neighbouring solids. In rev-vdW-DF2's tests of this slab with Cl, CO and an adatom, a finer k-mesh than the energies' moved an energy of adsorption by up to 0.02 eV (1.2%), a wider cell (where the site was the same) by 0.01 eV (1.1%), and more held layers by 0.04 eV (2.9%), where the percentages are of those energies' mean size.", "method": "Plane-wave PAW DFT in our DFT code. rev-vdW-DF2 made the structures and vibrations, from starts that learned potentials proposed, and r²SCAN+rVV10, optB88-vdW and RPBE are single points on those structures. optB88-vdW is close kin to rev-vdW-DF2, so their agreement shows little. RPBE has no dispersion, so it binds large fragments too weakly, to the slab and to each other. A star marks what is adsorbed. Energies are electronic, with no zero-point energy unless they say so. PET-MAD ran with D3 dispersion. The slab is Al32Ni32, with its lowest 32 atoms held, in a cell of 0.94 nm² by 25 Å, with a dipole correction. Its k-mesh is 2×2 shifted for structures and 3×3 for energies, which are extrapolated from a Gaussian smearing of 0.2 eV. Each energy had a search for lower electronic states. rev-vdW-DF2's also tested for a magnet, and the other methods have spin only where it found one. In a bond or a structure the slab's atoms are marked (s) and the layer's (l), and z is from the slab's highest atom under the layer alone. Atoms count as bonded within 1.22 times the sum of their covalent radii plus 0.1 Å, and hollows of different stacking aren't told apart. Wavenumbers are with the slab held still, so by the reduced mass the stretch of a bond to one of its atoms is too low, by up to about half where that atom is much the lighter. The layer is held still too, so the stretch of a heavy atom's bond to one of its light atoms can be several times too low. The layer's copies are spectators, and whatever the equation names is added to them. Every structure has that same count, which stay whole on the slab but are arranged anew, and its energy is taken against the layer alone, as its own search arranged it, which needn't be the lowest way. What is added can squeeze the spectators into the rest of a small cell, which can cost more than on a wide face at this coverage. Only a metal atom that is added, bare or in a complex, may bond to spectators, and not if one of its ligands is their like. Any other bond to one counts as another species, and so as another step. Whether such a layer would form, or last at a process's temperature, isn't tested here.", "the_layer_alone_in_rev-vdW-DF2": {"copies_by_their_bonds": {"O to 2 Al and 1 Ni": 6}}, "known_errors": ["Against 9 binding energies of H, O and small molecules on Ru, Rh and Ir, derived from measurements, the mean absolute error was 0.33 eV (29% of the mean size) in rev-vdW-DF2, 0.49 (43%) in r²SCAN+rVV10, 0.33 (29%) in optB88-vdW and 0.29 (25%) in RPBE. In rev-vdW-DF2, all of them were too strong. RPBE's error is mostly that of NH₃ and two alkanes, which it binds too weakly or not at all. In rev-vdW-DF2, 7 differences between them of over 0.2 eV (0.61 on average) were 25% off, and 100% had the right sign. So rev-vdW-DF2 missed our pass mark (0.2 eV and 25%, with differences under 50% off and 85% right in sign). Trends between faces are barely tested. No measured case had a halogen, a precursor or a large ligand, or was on Mo or a compound.", "In all 26 whole reactions that were checked against tabulated enthalpies (of metal halides, carbonyls and RuO₄), all four methods put the way from the gaseous precursor to the film too far uphill, by a mean 1.6 to 1.9 eV a molecule (47% to 57% of the mean size). Their spread doesn't show this error, and how it's shared among the steps is unknown.", "That check is of clean faces. Among spectators only two values were checked, water's binding among O on Ru and CO's barrier to burning among O on Rh (with 0.44 of a layer, against the measured 0.5), and the mean absolute error was 0.18 eV (20% of the mean size) in rev-vdW-DF2, 0.33 (37%) in r²SCAN+rVV10, 0.18 (21%) in optB88-vdW and 0.27 (30%) in RPBE. These are too few for a pass.", "A lower arrangement may exist. A fragment that is no step's reactant has seldom had such a start.", "Of 161 random states and tops on covered faces, a search twice as long from another seed found one lower by over 0.1 eV for 29 (18%), by 1.12 eV at most, and only a higher one for 25. It found one for 1 of the 2 that had none.", "In 14 random cases with no spin in the narrower cells, VASP's r²SCAN+rVV10 gave the saddles' heights over their two ends within 0.008 eV of this program's on average (1.0% of their mean size), and 0.04 eV at worst."], "search": "The learned potential PET-MAD relaxed 72 starts, and then 32 changes to the lowest. Another learned potential relaxed the lowest again. DFT relaxed 4 of the proposed structures.", "reaction": "Ni(solid) + 5 CH4(g) + 2 H2O(g) → Ni(acac)* + 8.5 H2(g)", "its_energy_eV": {"covered": {"rev-vdW-DF2": 4.31, "r²SCAN+rVV10": 4.96, "optB88-vdW": 3.91, "RPBE": 5.92, "range": "2.01 eV, 42% of their mean size (1.05 eV without RPBE)", "signs": "agree"}, "clean": {"rev-vdW-DF2": 4.71, "r²SCAN+rVV10": 5.19, "optB88-vdW": 4.41, "RPBE": 6.22}}, "rise_from_the_clean_face_eV": {"rev-vdW-DF2": -0.4, "r²SCAN+rVV10": -0.24, "optB88-vdW": -0.5, "RPBE": -0.31, "range": "0.26 eV, 72% of their mean size (0.26 eV without RPBE)", "signs": "agree"}, "in_rev-vdW-DF2": {"bonded": "Ni to 2 Al and 2 Ni; O to 1 Al", "bonded_on_the_clean_face": "Ni to 2 Al and 2 Ni; O to 1 Al", "bonds_to_the_slab_Å": {"Ni1–Al(s)": [2.3, 2.46], "Ni1–Ni(s)": [2.4, 2.56], "O15–Al(s)": [1.86]}, "own_bonds_Å": {"C2–C6": 1.5, "Ni1–O7": 1.89, "C6–O7": 1.27, "C6–C8": 1.43, "C8–C10": 1.38, "C10–C11": 1.5, "Ni1–O15": 2.04, "C10–O15": 1.32}, "bader_charge_e": -0.94, "bader_charges_e": {"Ni1": -0.2, "C2": 0.01, "C6": 0.8, "O7": -1.12, "C8": -0.03, "C10": 0.64, "C11": 0.02, "O15": -1.29}, "work_function_eV": {"the_layer_alone": 5.46, "with_it": 4.07}, "to_the_nearest_spectators_Å": ["H4–O(l) 2.64", "O15–O(l) 2.81", "O15–O(l) 2.96"], "structure_Å": "Ni1 0.00 0.00 1.37; C2 -0.83 -3.11 4.03; H3 -1.27 -3.16 5.04; H4 -1.41 -3.75 3.35; H5 0.20 -3.50 4.05; C6 -0.84 -1.72 3.46; O7 -0.03 -1.52 2.50; C8 -1.78 -0.77 3.97; H9 -2.42 -1.12 4.78; C10 -2.01 0.50 3.50; C11 -3.12 1.36 4.04; H12 -2.73 2.36 4.30; H13 -3.87 1.50 3.24; H14 -3.60 0.91 4.91; O15 -1.29 1.06 2.54; Al(s) 1.34 -0.61 -0.39; Al(s) -1.77 1.62 0.82; Ni(s) -1.17 -0.57 -0.64; Ni(s) 0.41 1.64 -0.55; O(l) -1.68 -3.71 0.73; O(l) -3.43 1.01 0.72; O(l) -1.78 3.38 0.77"}, "doubts": ["Some of these results are doubtful; see the notes after them."], "notes_on_the_results": {"doubts": ["Ni(acac)*, with the layer, moves an atom of the slab by about 1.26 Å, so it doesn't simply lie on the face as that was cut."]}, "run_times": ["a search for a fragment's layers with the learned potential PET-MAD (80 atoms): 1,300 s on 16 vCPUs (AMD EPYC).", "anneals by molecular dynamics, and relaxations with a learned potential, and not DFT (70 atoms): 71 s on one shared H100.", "relaxations with a learned potential, and not DFT, 2 runs (70 to 85 atoms): 1 to 2 s each on one shared H100.", "rev-vdW-DF2 relaxation of a slab in our DFT code, 9 runs (70 to 85 atoms): 24 to 631 s each on 16 vCPUs (AMD EPYC, Intel Xeon).", "rev-vdW-DF2 single point on a slab in our DFT code, with a search for lower electronic states, 5 runs (70 to 85 atoms): 46 to 481 s each on 16 vCPUs (AMD EPYC, Intel Xeon).", "a search for a fragment's poses with the learned potential PET-MAD (79 atoms): 766 s on 16 vCPUs (AMD EPYC).", "a search for a fragment's poses among spectators with the learned potential PET-MAD (85 atoms): 487 s on 16 vCPUs (AMD EPYC).", "r²SCAN+rVV10 single point on a slab in our DFT code, with a search for lower electronic states, 2 runs (70 to 85 atoms): 117 to 155 s each on 16 vCPUs (AMD EPYC, Intel Xeon).", "optB88-vdW single point on a slab in our DFT code, with a search for lower electronic states, 2 runs (70 to 85 atoms): 64 to 117 s each on 16 vCPUs (Intel Xeon).", "RPBE single point on a slab in our DFT code, with a search for lower electronic states, 2 runs (70 to 85 atoms): 73 s each on 16 vCPUs (AMD EPYC, Intel Xeon).", "rev-vdW-DF2 force constants of an adsorbate by finite differences in our DFT code, 3 runs (85 atoms): 325 to 574 s each on 16 vCPUs (AMD EPYC, Intel Xeon)."]}